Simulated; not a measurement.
{"formula": "Pd2Au5In", "space_group": "Pbam", "property": "plasma frequency and Fermi velocity", "method": {"name": "r²SCAN", "program": "The DFT code and BoltzTraP2 26.3.1", "known_error": "In our tests on 28 metals, its plasma frequencies missed the measured ones by 13% in the median and were mostly too high, most of all in the magnets Fe and FeSn, at 1.7 and 2.6 times the measured."}, "notes": ["BoltzTraP2 interpolated the bands from 2280 irreducible k-points. The sums over the Fermi surface are at 300 K, without spin–orbit coupling. The plasma frequency is Drude's, unscreened. All electrons are taken to have one mean free path λ, which isn't calculated. Correlations that make electrons heavier are left out."], "values": {"plasma_frequency_eV": 4.91, "rms_fermi_velocity_1e5_m_per_s": 7.91, "resistivity_times_mean_free_path_1e-16_ohm_m2": 18.1, "lowest_plasma_frequency_eV": 4.62, "highest_plasma_frequency_eV": 5.24, "resistivity_times_mean_free_path_along_best_axis_1e-16_ohm_m2": 15.8, "resistivity_times_mean_free_path_along_worst_axis_1e-16_ohm_m2": 20.4}, "structure": {"cell": {"a": 5.808, "b": 11.611, "c": 4.063}, "sites": [["Pd", "4g", 0.2323, 0.3806, 0], ["Au", "2b", 0, 0, 0.5], ["Au", "4g", 0.2335, 0.129, 0], ["Au", "4h", 0.017, 0.7499, 0.5], ["In", "2d", 0, 0.5, 0.5]], "relaxed_in": "r²SCAN", "starting_structure": "a calculated one from the Alexandria database"}, "ground_state": {"method": "r²SCAN", "program": "dft", "energy_above_hull_meV_per_atom": 9, "magnetic_order": "none"}, "notes_on_the_results": {"notes": ["The plasma frequency is 5.24 eV along c, 4.87 along b and 4.62 along a, with a root mean square of 4.91. On their own k-mesh, these sums have 0.25 states per eV and atom at the Fermi level.", "The resistivity times λ is 15.8 × 10⁻¹⁶ Ω m² along c, 18.8 along b and 20.4 along a, with a harmonic mean of 18.1."]}, "run_times": {"this_property": ["r²SCAN single point with band energies, 13 runs (16 atoms, 180 k-points): from 23 s (bands at 60 k-points) to 1.9 min (bands at 320 k-points) on 16 vCPUs, summing to 14 min.", "BoltzTraP2, band interpolation and Boltzmann transport, 5 runs (16 atoms, 7 bands): from 10 s (60 irreducible k-points) to 38 s (2,280 irreducible k-points) on 4 vCPUs (AMD EPYC), summing to 88 s.", "Together these used 3.9 vCPU-hours."]}}